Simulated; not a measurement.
{"formula": "PrLuSe3", "space_group": "Cmcm", "property": "relaxed structure and ground state", "method": {"name": "AM05", "program": "VASP 6.6.1", "in_general": "The crystal is relaxed with density functional theory in VASP, a plane-wave PAW code, using AM05, a GGA functional, with spin. DFT starts from a learned potential's guess (PET-MAD or PET-OMat) where that lies near the starting structure, and from the starting structure too where the guess goes far. A few collinear magnetic orders are tried wherever a moment survives, and the relaxation keeps the starting symmetry unless such an order lowers it. All this is at 0 K, for perfectly ordered crystals, without zero-point energy, spin–orbit coupling, a Hubbard U or long-range dispersion forces. VASP gives the energies, forces and stresses, and our own optimiser moves the atoms and the cell, with the stress corrected for the finite cutoff.", "caveats": ["Holding 4f in the core can leave false steps in formation energy against La and Lu, which keep it in the valence. We haven't measured them in AM05. A frozen 4f shell overstates the lanthanides' contraction. In our r²SCAN tests against measured cells, insulators' volumes were typically 2% too large with Pr or Nd and 1 to 2% too small with Dy to Tm, against 0.5% too large with Y, La or Lu.", "Our PAW files hold the 4f electrons of Pr in the core, as those of a trivalent ion, so its 4f moments and levels are left out unless a method treats that shell by name."]}, "notes": ["Pr is calculated as trivalent, with its 4f electrons held in the core, so their moment and levels are left out.", "Holding 4f in the core can leave false steps in formation energy against La and Lu, which keep it in the valence. We haven't measured them in AM05. A frozen 4f shell overstates the lanthanides' contraction. In our r²SCAN tests against measured cells, insulators' volumes were typically 2% too large with Pr or Nd and 1 to 2% too small with Dy to Tm, against 0.5% too large with Y, La or Lu."], "structure": {"cell": {"a": 3.998, "b": 12.954, "c": 9.881}, "sites": [["Pr", "4c", 0, 0.2518, 0.25], ["Lu", "4a", 0, 0, 0], ["Se", "4c", 0, 0.9155, 0.25], ["Se", "8f", 0, 0.3562, 0.5608]], "relaxed_in": "AM05", "starting_structure": "a measured one from the Crystallography Open Database", "before_relaxation": {"space_group": "Cmcm", "cell": {"a": 4.005, "b": 12.996, "c": 9.865}, "sites": [["Pr", "4c", 0, 0.2518, 0.25], ["Lu", "4a", 0, 0, 0], ["Se", "4c", 0, 0.9135, 0.25], ["Se", "8f", 0, 0.3562, 0.5623]]}}, "values": {"volume_Å3_per_atom": 25.59, "density_g_per_cm3": 7.17, "formation_energy_eV_per_atom": -1.838, "band_gap_eV": 0.32, "least_direct_gap_eV": 0.76, "magnetic_order_without_4f_moments": "none"}, "measured": ["Measured at 193 K: a = 4.005 Å, b = 12.996 Å and c = 9.865 Å (Jin et al., Inorganic Chemistry, 2007; COD 4338939). The relaxed volume is 0.3% smaller. In the measured cell, the relaxed fractional coordinates put every atom within 0.03 Å of its measured place."], "notes_on_the_results": {"notes": ["Relaxed PrLuSe₃: space group Cmcm, 10 atoms in the primitive cell, 25.59 Å³ per atom, 7.17 g/cm³", "Neighbours: Pr has 8 Se (2 at 2.91, 4 at 3.07 and 2 at 3.36 Å). Lu has 6 Se (2 at 2.70 and 4 at 2.80 Å) [LuSe₆ octahedron, angles 86 to 94°]. Se1 has 2 Lu at 2.70 Å and 2 Pr at 2.91 Å. Se2 has 2 Lu at 2.80 Å and 3 Pr (2 at 3.07 and 1 at 3.36 Å). The shortest Pr–Pr distance is 4.00 Å and Lu–Lu 4.00 Å.", "Formation energy: −1.838 eV per atom, from double hcp Pr (space group P6_3/mmc), hcp Lu (space group P6_3/mmc) and trigonal Se (space group P3_121).", "Magnetism: no moments survive from a start with parallel spins. Pr's 4f moment is left out, since its 4f electrons are held in the core.", "Band gap (AM05): 0.32 eV, indirect, from Γ to the zone-boundary point k = (0, 1, 0). The least direct gap is 0.76 eV, at a point near k = (0, 0.67, 0). Here k is in the reciprocal axes of the conventional cell."]}, "run_times": {"this_calculation": ["VASP, AM05 single point, 2 runs (10 atoms): 39 s (24 k-points, spin-polarised, light settings) and 82 s (96 k-points) on 16 vCPUs.", "The learned potential PET-OMat, finite-difference Hessian to precondition DFT's relaxation (10 atoms): 7 s on 4 vCPUs (AMD EPYC).", "VASP, AM05 relaxation (10 atoms, 48 k-points, 3 steps): 2.0 min on 16 vCPUs (AMD EPYC).", "VASP, AM05 single point with band energies (10 atoms, 96 k-points, bands at 114 k-points): 3.1 min on 16 vCPUs (AMD EPYC).", "Together these used 1.9 vCPU-hours."]}}